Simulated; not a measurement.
{"formula": "BaDy2S4", "space_group": "Pnma", "property": "band gap", "method": {"name": "HSE06, without phonons or spin–orbit coupling", "program": "our DFT code", "known_error": "In our tests on six semiconductors with 4f electrons in the core, HSE06's gap was narrower than the measured one, mostly an edge of absorption, by 0.35 eV on average and by up to 0.6."}, "notes": ["Real 4f levels can lie within the gap, and absorb light below it.", "The remaining notes are on the crystal's structure and ground state.", "Dy is calculated as trivalent, with its 4f electrons held in the core, so their moment and levels are left out. Its PAW file is pslibrary's, regenerated with an added f projector that was set by agreement with VASP."], "values": {"band_gap_eV": 2.58, "gap_type": "direct", "valence_top_at": "Γ", "conduction_bottom_at": "Γ", "least_direct_gap_eV": 2.58}, "structure": {"cell": {"a": 12.199, "b": 4.023, "c": 14.468}, "sites": [["Ba", "4c", 0.2427, 0.25, 0.1618], ["Dy", "4c", 0.0683, 0.25, 0.3919], ["Dy", "4c", 0.0784, 0.25, 0.8983], ["S", "4c", 0.0813, 0.25, 0.5776], ["S", "4c", 0.2922, 0.25, 0.8362], ["S", "4c", 0.3748, 0.25, 0.5231], ["S", "4c", 0.4783, 0.25, 0.2828]], "relaxed_in": "r²SCAN+rVV10", "starting_structure": "a calculated one from the Materials Project"}, "ground_state": {"method": "r²SCAN+rVV10", "program": "our DFT code", "energy_above_hull_meV_per_atom": 0, "band_gap_eV": 2.03, "magnetic_order_without_4f_moments": "none"}, "run_times": {"this_property": ["Our DFT code, HSE06 single point with band energies (28 atoms, 12 k-points, bands at 2 k-points): 4.2 min on 32 vCPUs (AMD EPYC)."]}}